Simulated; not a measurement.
{"formula": "K3Mg20In14", "space_group": "Pm-3m", "property": "orbital make-up of the electronic states", "method": {"name": "r²SCAN, with Löwdin's projections of the states", "program": "our DFT code", "known_error": "In our tests on 61 crystals, our DFT code and VASP agreed within 0.05 eV on a centre and 1 point on a share nine times in ten, but another choice of orbitals often changes a share by 10 to 60% of itself, and typically moves a centre by 0.1 eV, or by 0.3 for an early metal's d and 0.7 for a metal's p."}, "notes": ["Our DFT code projects the states on free atoms' orbitals, made orthogonal by Löwdin's method, and our own script averages over energy, so counts and shares are approximate.", "A shell's centre is the mean energy of the middle 80% of its filled states, over all its element's atoms, and its marks are the means around their 10% and 90% points. Its count includes its share of the bonds, so a formally empty shell has one too.", "Energies are from the Fermi level, and states are counted down to −17 eV. A shell may have gaps between its marks, so its centre is a mean and needn't be a level. Weight in a distant band can pull a mark far out, and the centre too.", "Densities of states are of both spins, and are converged to about 5%, except beside narrow peaks and in dips. Those at the Fermi level are averaged over about 0.1 eV, so beside a steep edge they take in its tail.", "The empty d shell of K isn't projected on, though those of Ca, Sr and Ba are. So the other atoms' figures take in part of that weight, and can read up to about a fifth higher than they would beside one of those three.", "The rest of the states lies in shells that aren't named, such as most elements' outer s, or in no orbital, as between the atoms. Most metals' empty p shells aren't projected on, so their neighbours' counts and shares take in part of that weight.", "These states are calculated without spin–orbit coupling, which would split In 5p."], "values": {"filled_shells": {"K 3p": {"electrons_per_atom": 6.0, "centre_eV": -15.22, "lower_mark_eV": -15.3, "upper_mark_eV": -15.1}, "In 5s": {"electrons_per_atom": 1.4, "centre_eV": -5.86, "lower_mark_eV": -8.1, "upper_mark_eV": -2.4}, "In 5p": {"electrons_per_atom": 3.3, "centre_eV": -2.34, "lower_mark_eV": -5.4, "upper_mark_eV": -0.6}}, "states_at_the_fermi_level_per_eV_per_atom": 0.21, "mean_states_per_eV_per_atom_in_ranges_from_the_fermi_level": {"−1.5 to 0 eV": 0.37, "−0.3 to 0 eV": 0.27, "0 to 0.3 eV": 0.28, "0 to 1.5 eV": 0.33}, "shares_at_the_fermi_level_percent": {"In 5p": 59, "In 5s": 5, "the rest": 35}, "states_at_the_fermi_level_per_eV_per_atom_of_its_element": {"In 5s": 0.031, "In 5p": 0.33}}, "structure": {"cell": {"a": 9.738}, "sites": [["K", "3c", 0, 0.5, 0.5], ["Mg", "8g", 0.3256, 0.3256, 0.3256], ["Mg", "12i", 0, 0.2361, 0.2361], ["In", "1a", 0, 0, 0], ["In", "1b", 0.5, 0.5, 0.5], ["In", "12j", 0.5, 0.1514, 0.1514]], "relaxed_in": "r²SCAN", "starting_structure": "a measured one from the Crystallography Open Database"}, "ground_state": {"method": "r²SCAN", "program": "our DFT code", "energy_above_hull_meV_per_atom": 0, "magnetic_order": "none"}, "notes_on_the_results": {"notes": ["Within 1.5 eV of the Fermi level the density of states, per eV and atom and averaged over about 0.1 eV, is highest (0.52) at −1.25 eV. Within 1.5 eV of the Fermi level it is lowest (0.20) at +0.60 eV."]}, "run_times": {"this_property": ["Our DFT code, r²SCAN single point with density of states (37 atoms, 4×4×4 k-mesh, 7×7×7 k-mesh for the density of states): 55 s on 16 vCPUs (AMD EPYC)."]}}